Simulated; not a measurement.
{"subject": "Diffusion of one Fe adatom on Mo(110), with half a layer of O in threefold hollows (2×1)", "series": ["Adatoms on Mo(110), with half a layer of O in threefold hollows (2×1), in which the adatom changes"], "substrate": "The cell has Mo₆₄O₈ and one adatom, in 10.89 × 10.89 Å at 109°, and is 23.3 Å high. The slab was cut from the bulk crystal, with 4 atomic layers. The lowest 2 are held at the bulk's places. Its lattice constants are r²SCAN+rVV10's. The pattern of O is borrowed from W(110). The clean slab was relaxed in each semilocal method, also from one random shake, which found nothing lower by over 0.02 eV.", "method": {"r²SCAN+rVV10": "Plane-wave PAW in the DFT code, with a cutoff of 570 eV (the middle of a smooth one), 3 × 3 k-points centred on Γ, Gaussian smearing of 0.15 eV extrapolated to zero, and a dipole correction. Spin is collinear, with a free moment. Each site and saddle is converged to 0.03 eV/Å on DFT's own forces, and each saddle's DFT curvature along its path is negative or nearly zero, unless a doubt says otherwise. Forces had an SCF tolerance of 1e-6 eV an atom, which is looser than the default. Each energy had the default, and the program's search for lower electronic states.", "rev-vdW-DF2": "Converged in the same way in the same cell, with a cutoff of 510 eV. r²SCAN+rVV10's points didn't give its barriers, so it had a search of its own, from those paths.", "RPBE": "Converged in the same way in the same cell, with a cutoff of 510 eV. Its points began at r²SCAN+rVV10's, and it had no search of its own for other sites or paths.", "search": "The learned potential PET-MAD-S v1.6.0, corrected to this case's 82 r²SCAN+rVV10 points, proposed the structures. From 18 unlike places it found 4 sites and traced 13 paths between sites. Exchange with the surface's atoms isn't covered. Every energy here is DFT's, but which sites a saddle joins, and the stability of each point in other directions, rest on that corrected potential.", "left_out": "The energies have no zero-point or thermal part, and no spin–orbit coupling. The cell is neutral, and the surface has no defects but those named."}, "known_errors": ["Against 87 measured barriers on flat faces, mostly of metals, r²SCAN+rVV10's median error is 26% (0.08 eV), more often too high than too low, which misses our mark of 20%. Between cases that share an adatom or a substrate and differ by over 0.1 eV, it has the right order in 169 of 186 pairs, with a mean error of 47% of the mean difference. The measurements have errors too, and those of different laboratories sometimes differ severalfold. Only 9 of them aren't on metals (Ge(001), Si(001), TiO2(110), graphene), and there the median error is 31% (0.09 eV), or 26% in PBEsol.", "Against 26 measured adsorption energies of metal atoms, nearly all on metals, r²SCAN+rVV10's median error is 26% (0.53 eV; always guessing the measured median gives 15%), and it binds too strongly in 21. That misses our mark of 10%.", "A harder search from other starts, begun on another potential, was made for 19 random cases of this sort (4 slower ones, on the less symmetric faces above all, had not ended, and may do worse). It changed 1 of 18 barriers by over 0.03 eV (+0.12 eV), and 3 more had a value in only one of the searches. Rearranged structures are only met by chance, and it met one over 0.1 eV below the usual search's lowest in 4 of those cases. In one its lowest site was 0.1 eV (3%) lower.", "Thicker or wider slabs of this sort weren't tried with an adatom."], "meanings": "An adsorption energy is from the clean slab and the free atom, and is negative where the atom binds. A barrier for hopping is the highest saddle on the lowest route that was found from the adatom's lowest site to a copy of it, less that site's energy. A structure counts as rearranged, and not as a site, if an atom of the slab has left its place, or if the adatom lies over 2 Å below where it would touch the slab from above (by covalent radii).", "energies_eV": {"barrier for hopping, in the easiest direction": {"r²SCAN+rVV10": 0.582, "rev-vdW-DF2": 0.642, "RPBE": 0.541}, "barrier for hopping, in any other direction": {"r²SCAN+rVV10": 0.846, "RPBE": 0.807}, "adsorption energy": {"r²SCAN+rVV10": -3.356, "rev-vdW-DF2": -3.509, "RPBE": -2.778}}, "not_found": ["rev-vdW-DF2 has no barrier for hopping in any other direction, as it didn't converge on a saddle at the top of the path."], "agreement_between_methods": ["The barrier for hopping spans 0.101 eV among these 3 methods, or 17% of their mean size.", "The adsorption energy spans 0.731 eV among these 3 methods, or 23% of their mean size.", "They agree on the sign of each energy that more than one of them gives."], "rates_per_second": {"about": "At 25, 100, 250 and 400 °C, for crossing one copy of that saddle from the site that its barrier counts from, by transition-state theory with no tunnelling or recrossing. Every method takes r²SCAN+rVV10's prefactors, which treat the adatom alone, on a held slab, as a quantum harmonic oscillator. The prefactors haven't been checked against measurements, and an error of 0.1 eV in a barrier changes a rate 49-fold at 25 °C and 5.6-fold at 400 °C.", "hopping, in the easiest direction": {"prefactor": "4.4e12, 4.4e12, 4.3e12, 4.3e12 (from vibrations of 2.7, 4.9 and 6.0 THz at the site, and 3.3 and 5.8 THz across the saddle)", "r²SCAN+rVV10": "6.4e2, 6.0e4, 1.1e7, 1.9e8", "rev-vdW-DF2": "6.2e1, 9.3e3, 2.8e6, 6.7e7", "RPBE": "3.1e3, 2.1e5, 2.7e7, 3.8e8", "fastest_over_slowest": "51, 23, 9.4, 5.7"}, "hopping, in any other direction": {"prefactor": "4.4e12, 4.4e12, 4.3e12, 4.3e12 (assumed to be that for hopping in the easiest direction, so these rates may be tenfold off or more)", "r²SCAN+rVV10": "2.2e-2, 1.6e1, 3.1e4, 2.0e6", "RPBE": "1.0e-1, 5.5e1, 7.3e4, 3.9e6", "fastest_over_slowest": "4.6, 3.4, 2.4, 2"}}, "routes_in_r²SCAN+rVV10": {"barrier for hopping, in the easiest direction": "On the corrected potential the route has 1 move, of 2.7 Å, and advances by (0.9, -2.6) Å.", "barrier for hopping, in any other direction": "On the corrected potential the route has 4 moves, of 2.4, 0.7, 1.1 and 1.7 Å, and advances by (-4.5, -2.6) Å. At its highest saddle it is mostly the surface's atoms that move."}, "sites_and_saddles_in_r²SCAN+rVV10": {"lowest site": {"nearest_neighbours_A": "1 O at 2.10, 1 Mo at 2.47, 1 Mo at 2.50, 1 Mo at 2.59", "height_over_the_clean_slab's_outermost_atom_A": 0.7, "most_displaced_atom_of_the_slab": "O, by 0.15 Å", "adatom's_Bader_charge_e": 0.35, "adatom's_Hirshfeld_moment_muB": 3.11, "cell's_moment_muB": 2.86, "change_in_the_work_function_eV": -0.47, "atoms_around_the_adatom_A": "Fe 0.00 0.00 0.00; O -1.94 -0.55 -0.58; Mo -0.61 -1.51 -1.85; Mo 1.14 1.24 -1.84; Mo -1.49 1.12 -1.80; Mo 2.01 -1.33 -1.79; O 2.60 2.07 -0.67; O -1.13 -3.14 -0.70; O 3.49 -0.51 -0.67; O -2.92 2.06 -0.68; Mo 0.30 -0.13 -4.07; Mo -3.41 -1.30 -1.87"}, "saddle of the hop in the easiest direction": {"energy_over_the_lowest_site_eV": 0.582, "nearest_neighbours_A": "1 Mo at 2.46, 1 Mo at 2.51", "height_over_the_clean_slab's_outermost_atom_A": 0.92, "most_displaced_atom_of_the_slab": "O, by 0.09 Å", "adatom's_Bader_charge_e": 0.33, "adatom's_Hirshfeld_moment_muB": 3.29, "cell's_moment_muB": 3.06, "change_in_the_work_function_eV": -0.61, "adatom's_rough_share_of_the_motion_along_the_path": 0.9, "atoms_around_the_adatom_A": "Fe 0.00 0.00 0.00; Mo 1.26 0.03 -2.11; Mo -1.43 -0.08 -2.06; O -1.93 -1.74 -0.87; O 2.71 0.86 -0.89; O -2.86 0.86 -0.90; Mo 0.30 2.55 -2.06; Mo -0.48 -2.64 -2.01; Mo 2.12 -2.54 -2.07; O 1.74 3.41 -0.90; Mo -2.30 2.48 -2.02; O 3.57 -1.72 -0.91"}, "saddle of the hop in another direction": {"energy_over_the_lowest_site_eV": 0.846, "nearest_neighbours_A": "1 O at 1.80, 1 O at 1.86, 1 Mo at 2.46, 1 Mo at 2.54, 1 Mo at 2.87", "height_over_the_clean_slab's_outermost_atom_A": 0.7, "most_displaced_atom_of_the_slab": "O, by 0.82 Å", "adatom's_Bader_charge_e": 0.77, "adatom's_Hirshfeld_moment_muB": 2.78, "cell's_moment_muB": 2.66, "change_in_the_work_function_eV": -0.4, "adatom's_rough_share_of_the_motion_along_the_path": 0.19, "atoms_around_the_adatom_A": "Fe 0.00 0.00 0.00; O 0.60 -1.67 -0.29; O -0.91 1.55 -0.49; Mo 1.38 0.41 -1.99; Mo -1.60 0.33 -1.94; Mo -0.67 -2.11 -1.83; Mo 0.34 2.91 -1.77; Mo 2.12 -2.23 -1.74; O -0.98 3.98 -0.69; Mo 0.32 -0.96 -4.04"}}, "in_the_other_searches": {"rev-vdW-DF2": {"lowest site": {"nearest_neighbours_A": "1 O at 2.12, 1 Mo at 2.40, 1 Mo at 2.44, 1 Mo at 2.60, 1 Mo at 2.86", "size_of_the_adatom's_moment_muB": 2.6}, "saddle of the easiest hop": {"nearest_neighbours_A": "1 Mo at 2.36, 1 Mo at 2.47", "size_of_the_adatom's_moment_muB": 2.97}}}, "clean_surface": {"work_function_eV": {"r²SCAN+rVV10": 5.16, "rev-vdW-DF2": 5.37, "RPBE": 5.03}, "top_layer's_d_band_centre_from_the_Fermi_level_eV": {"r²SCAN+rVV10": {"Mo": -0.33}}}, "free_atom": {"moment_muB": {"r²SCAN+rVV10": 4.0, "rev-vdW-DF2": 4.0, "RPBE": 4.0}}, "run_times": ["r²SCAN+rVV10 relaxation of a clean slab (72 atoms): 1,120 s on 16 vCPUs (AMD EPYC).", "search for sites and paths on the learned potential PET-MAD-S v1.6.0 (73 atoms): 558 s on 8 vCPUs (Intel Xeon).", "r²SCAN+rVV10 single points that steer the search in the DFT code, 17 runs (73 atoms): 17 to 30 s each on one H100.", "search for sites and paths on the learned potential PET-MAD-S v1.6.0, corrected to the DFT points so far, 3 runs (73 atoms): 276 to 316 s each on 16 vCPUs (Intel Xeon).", "r²SCAN+rVV10 points that settle a minimum, and its search for lower states, in the DFT code, 3 runs (73 atoms): 68 to 86 s each on one H100.", "r²SCAN+rVV10 points that settle a saddle, and its search for lower states, in the DFT code, 5 runs (73 atoms): 76 to 130 s each on one H100.", "search for sites and paths on the learned potential PET-MAD-S v1.6.0, corrected to the DFT points so far, 7 runs (73 atoms): 265 to 927 s each on 8 vCPUs (AMD EPYC, Intel Xeon).", "r²SCAN+rVV10 single point of a clean slab, with the search for lower states, in the DFT code (72 atoms): 972 s on 16 vCPUs (AMD EPYC).", "r²SCAN+rVV10 states of a free atom in the DFT code (1 atoms): 213 s on 8 vCPUs (AMD EPYC).", "r²SCAN+rVV10 single points for the adatom's vibrations in the DFT code, 2 runs (73 atoms): 47 to 49 s each on one H100.", "rev-vdW-DF2 relaxation of a clean slab, 2 runs (72 atoms): 62 to 429 s each on 16 vCPUs (AMD EPYC, Intel Xeon).", "rev-vdW-DF2 single point of a clean slab, with the search for lower states, in the DFT code (72 atoms): 368 s on 16 vCPUs (Intel Xeon).", "rev-vdW-DF2 states of a free atom in the DFT code (1 atoms): 270 s on 8 vCPUs (AMD EPYC).", "rev-vdW-DF2 points that settle a saddle, and its search for lower states, in the DFT code, 6 runs (73 atoms): 48 to 79 s each on one H100.", "rev-vdW-DF2 points that settle a minimum, and its search for lower states, in the DFT code (73 atoms): 55 s on one H100.", "rev-vdW-DF2 single points that steer the search in the DFT code, 11 runs (73 atoms): 17 to 35 s each on one H100.", "RPBE relaxation of a clean slab, 2 runs (72 atoms): 64 to 455 s each on 16 vCPUs (AMD EPYC, Intel Xeon).", "RPBE single point of a clean slab, with the search for lower states, in the DFT code (72 atoms): 380 s on 16 vCPUs (Intel Xeon).", "RPBE states of a free atom in the DFT code (1 atoms): 70 s on 8 vCPUs (AMD EPYC).", "RPBE points that settle a saddle, and its search for lower states, in the DFT code, 3 runs (73 atoms): 58 to 119 s each on one H100.", "RPBE points that settle a minimum, and its search for lower states, in the DFT code (73 atoms): 45 s on one H100."]}